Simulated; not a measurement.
{"formula": "Y6ZnS5", "space_group": "C2/m", "property": "Bader charges", "method": {"name": "r²SCAN, with Bader's analysis of the density", "program": "our DFT code", "known_error": "In our tests on over 100 crystals, our DFT code's and VASP's mean charges of an element differed by 0.01 e in the median, and by about 0.3 e at most, in perchlorates, where our DFT code's match a calculation with all the electrons."}, "notes": ["A Bader charge is not an oxidation state: in a salt it's usually smaller, and in an alloy it also counts how the atoms share the space.", "Our own script averages the atoms' charges, and gives any maximum of the density on a bond between two like atoms of a non-metal or metalloid to those atoms.", "Electrons between the atoms, as in an electride, count as an atom's unless the density has a maximum there."], "values": {"mean_charges_e": {"Y": 1.72, "Zn": -2.1, "S": -1.65}, "mean_basin_volumes_Å3": {"Y": 15.6, "Zn": 30.8, "S": 27.5}}, "structure": {"cell": {"a": 6.853, "b": 11.845, "c": 6.845, "beta": 109.44}, "sites": [["Y", "4i", 0.2492, 0, 0.7519], ["Y", "8j", 0.2516, 0.334, 0.7522], ["Zn", "2a", 0, 0, 0], ["S", "2d", 0, 0.5, 0.5], ["S", "4g", 0, 0.3339, 0], ["S", "4h", 0, 0.1689, 0.5]], "relaxed_in": "r²SCAN", "starting_structure": "a calculated one from the Alexandria database"}, "ground_state": {"method": "r²SCAN", "program": "our DFT code", "energy_above_hull_meV_per_atom": 0, "magnetic_order": "none"}, "run_times": {"this_property": ["Our DFT code, r²SCAN single point with Bader charges (12 atoms, 360 k-points): 15 s on 16 vCPUs (AMD EPYC)."]}}